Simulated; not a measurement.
{"formula": "MgZnW2N4", "space_group": "P-3m1", "property": "band gap", "method": {"name": "HSE06, without phonons or spin–orbit coupling, but for the values that name the coupling", "program": "dft", "known_error": "In our tests on 150 semiconductors to which it gave 1 to 4 eV, HSE06 missed the measured gap by 0.3 eV on average, and was up to about 1 eV too narrow in ionic ones."}, "notes": ["HSE06's band edges were sought on its k-mesh, at points where the ground state's bands lie at or near their edges, and where its own levels pointed to a narrower gap. So a place that symmetry doesn't fix is usually taken from those bands, and is only rough.", "The change that spin–orbit coupling makes to the gap is from HSE06 made self-consistent with it.", "Coordinates of k are in the reciprocal axes of the conventional cell."], "values": {"band_gap_eV": 1.24, "gap_type": "indirect", "valence_top_at": "Γ", "conduction_bottom_at": "near k = (0.15, 0.15, 0)", "least_direct_gap_eV": 2.64, "least_direct_gap_at": "Γ", "band_gap_with_spin_orbit_eV": 1.22, "least_direct_gap_with_spin_orbit_eV": 2.44}, "structure": {"cell": {"a": 2.907, "c": 10.664}, "sites": [["Mg", "1a", 0, 0, 0], ["Zn", "1b", 0, 0, 0.5], ["W", "2d", "1/3", "2/3", 0.2475], ["N", "2d", "1/3", "2/3", 0.6306], ["N", "2d", "1/3", "2/3", 0.874]], "relaxed_in": "r²SCAN", "starting_structure": "a calculated one from the Open Quantum Materials Database"}, "ground_state": {"method": "r²SCAN", "program": "dft", "energy_above_hull_meV_per_atom": 17, "band_gap_eV": 0.77, "band_gap_with_spin_orbit_eV": 0.76, "magnetic_order": "none"}, "run_times": {"this_property": ["HSE06 single point with band energies, 2 runs (8 atoms): 8 s (72 k-points, bands at 1 k-point) and 16 s (225 k-points, bands at 4 k-points) on 16 vCPUs (AMD EPYC).", "HSE06 single point (8 atoms, 225 k-points): 18 s on 16 vCPUs (AMD EPYC).", "HSE06+SOC single point with band energies (8 atoms, 72 k-points, bands at 1 k-point): 49 s on 16 vCPUs (AMD EPYC).", "Together these used 24 vCPU-minutes."]}}